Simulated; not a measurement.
{"material": "amorphous B₀.₇Ca₀.₃O₁.₃₅ on 4H-SiC", "family": "amorphous insulators on GaN and silicon carbide", "design": {"channel": "4H-SiC", "host": "B", "guest": "Ca", "share": 0.3, "nitrogen": 0}, "what": "one periodic stack of amorphous B₀.₇Ca₀.₃O₁.₃₅ and 4H-SiC(0001), with two interfaces", "formula": "Ca15B34C120H24O78Si120", "method": "Quenched from the melt with the learned potential PET-MAD, and partly relaxed in r²SCAN with the channel's inner planes held. The barriers use this stack's line-up, HSE06 edges for the channel, and dielectric-dependent PBE0 edges for the vibrating glass. The channel is two mirrored halves, whose backs are capped with hydrogen and face each other across a gap.", "check_against_measurements": {"summary": "Barriers for holes were compared with 18 photoemission values from three groups, mostly of simple oxides on GaN. A change of insulator within one group's values was 0.63 eV off, against 1.03 eV for predicting no change, but among the metal oxides alone it was hardly better than predicting no change. Barriers for electrons failed the same check (1.6 eV off, no better than no change), and oxynitrides, the interface's own dipole and the other properties are unchecked.", "properties": {"barrier for holes": {"bar": "missed, with an error in a change of 0.63 eV, where 0.5 was allowed and predicting no change gives 1.03", "least_change_taken_as_resolved": "0.65 eV"}}, "failed": {"barrier for electrons": "an error in a change of 1.63 eV, against a bar of 0.50 and 1.60 for predicting no change"}}, "known_limit": "Against 12 measured cases on GaN and SiC, ten of this method's conduction edges were within about 0.8 eV, as often high as low. MgO's was about 3 eV too low, and that of an oxide of Al and Ti 1.5 eV too high. So a change in the barrier for electrons between insulators was no better than predicting none.", "caveats": ["By our own rule, a cell is partly crystallised if its cations' strongest Bragg peak is over half a perfect crystal's. Glassy ones have 0.15 to 0.4 of it, and some lie between.", "The hybrid's gaps of these glasses can miss those of real films by about 2 eV either way. Silica's is 9.9 eV against a measured 8.9 (Afanas'ev and Stesmans, 2000), and MgO's barriers on GaN are 2.3 eV for holes and 0.1 for electrons, against a measured 1.2 and 2.8 (Supardan and colleagues, 2019)."], "quench_ps": 13.8, "partly_crystallised": false, "strongest_bragg_peak_of_the_cations": 0.17, "barriers_ev": {"electrons": 1.828, "holes": 3.323}, "r2scan_gap_at_one_k_point_ev": 2.938, "largest_force_left_ev_angstrom": 0.18, "structure_from_learned_potential": {"lattice_angstrom": [[9.228, 5.328, 0.0], [-9.228, 5.328, 0.0], [0.0, 0.0, 51.664]], "sites_fractional": [["Si", 0.9971, 0.5001, 0.5296], ["Si", 0.1615, 0.8358, 0.5303], ["Si", 0.9981, 0.9953, 0.5295], ["Si", 0.1658, 0.3315, 0.5292], ["Si", 0.3351, 0.671, 0.5301], ["Si", 0.3285, 0.1715, 0.5314], ["Si", 0.5057, 0.508, 0.5308], ["Si", 0.6673, 0.8304, 0.5294], ["Si", 0.4954, 0.9933, 0.5318], ["Si", 0.6714, 0.3373, 0.5315], ["Si", 0.834, 0.6597, 0.5297], ["Si", 0.834, 0.1652, 0.5329], ["C", 0.1665, 0.6696, 0.5189], ["C", 0.332, 0.0033, 0.5197], ["C", 0.1637, 0.1647, 0.5174], ["C", 0.3344, 0.502, 0.519], ["C", 0.5015, 0.8336, 0.5176], ["C", 0.5003, 0.3356, 0.5201], ["C", 0.6702, 0.6665, 0.5173], ["C", 0.8332, 0.9993, 0.5188], ["C", 0.6638, 0.1642, 0.5205], ["C", 0.8326, 0.4967, 0.5164], ["C", 0.9965, 0.83, 0.5172], ["C", 0.0002, 0.3339, 0.5186], ["Si", 0.1664, 0.6674, 0.4819], ["Si", 0.3333, 0.001, 0.4823], ["Si", 0.166, 0.166, 0.4813], ["Si", 0.3338, 0.5007, 0.4819], ["Si", 0.5004, 0.8337, 0.4815], ["Si", 0.5003, 0.3338, 0.4824], ["Si", 0.6674, 0.6665, 0.4814], ["Si", 0.8333, 0.0002, 0.482], ["Si", 0.6661, 0.1661, 0.4828], ["Si", 0.8329, 0.4992, 0.481], ["Si", 0.9991, 0.8324, 0.4813], ["Si", 0.9994, 0.3331, 0.4819], ["C", 0.1667, 0.5, 0.4696], ["C", 0.3333, 0.8333, 0.4696], ["C", 0.1667, 1.0, 0.4696], ["C", 0.3333, 0.3333, 0.4696], ["C", 0.5, 0.6667, 0.4696], ["C", 0.5, 0.1667, 0.4696], ["C", 0.6667, 0.5, 0.4696], ["C", 0.8333, 0.8333, 0.4696], ["C", 0.6667, 1.0, 0.4696], ["C", 0.8333, 0.3333, 0.4696], ["C", 0.0, 0.6667, 0.4696], ["C", 0.0, 0.1667, 0.4696], ["Si", 0.1667, 0.5, 0.433], ["Si", 0.3333, 0.8333, 0.433], ["Si", 0.1667, 1.0, 0.433], ["Si", 0.3333, 0.3333, 0.433], ["Si", 0.5, 0.6667, 0.433], ["Si", 0.5, 0.1667, 0.433], ["Si", 0.6667, 0.5, 0.433], ["Si", 0.8333, 0.8333, 0.433], ["Si", 0.6667, 1.0, 0.433], ["Si", 0.8333, 0.3333, 0.433], ["Si", 0.0, 0.6667, 0.433], ["Si", 0.0, 0.1667, 0.433], ["C", 0.1667, 0.6667, 0.4208], ["C", 0.3333, 0.0, 0.4208], ["C", 0.1667, 0.1667, 0.4208], ["C", 0.3333, 0.5, 0.4208], ["C", 0.5, 0.8333, 0.4208], ["C", 0.5, 0.3333, 0.4208], ["C", 0.6667, 0.6667, 0.4208], ["C", 0.8333, 0.0, 0.4208], ["C", 0.6667, 0.1667, 0.4208], ["C", 0.8333, 0.5, 0.4208], ["C", 0.0, 0.8333, 0.4208], ["C", 0.0, 0.3333, 0.4208], ["Si", 0.1667, 0.6667, 0.3842], ["Si", 0.3333, 0.0, 0.3842], ["Si", 0.1667, 0.1667, 0.3842], ["Si", 0.3333, 0.5, 0.3842], ["Si", 0.5, 0.8333, 0.3842], ["Si", 0.5, 0.3333, 0.3842], ["Si", 0.6667, 0.6667, 0.3842], ["Si", 0.8333, 0.0, 0.3842], ["Si", 0.6667, 0.1667, 0.3842], ["Si", 0.8333, 0.5, 0.3842], ["Si", 0.0, 0.8333, 0.3842], ["Si", 0.0, 0.3333, 0.3842], ["C", 1.0, 0.5, 0.3722], ["C", 0.1667, 0.8333, 0.3722], ["C", 0.0, 0.0, 0.3722], ["C", 0.1667, 0.3333, 0.3722], ["C", 0.3333, 0.6667, 0.3722], ["C", 0.3333, 0.1667, 0.3722], ["C", 0.5, 0.5, 0.3722], ["C", 0.6667, 0.8333, 0.3722], ["C", 0.5, 1.0, 0.3722], ["C", 0.6667, 0.3333, 0.3722], ["C", 0.8333, 0.6667, 0.3722], ["C", 0.8333, 0.1667, 0.3722], ["Si", 1.0, 0.5, 0.3355], ["Si", 0.1667, 0.8333, 0.3355], ["Si", 0.0, 0.0, 0.3355], ["Si", 0.1667, 0.3333, 0.3355], ["Si", 0.3333, 0.6667, 0.3355], ["Si", 0.3333, 0.1667, 0.3355], ["Si", 0.5, 0.5, 0.3355], ["Si", 0.6667, 0.8333, 0.3355], ["Si", 0.5, 1.0, 0.3355], ["Si", 0.6667, 0.3333, 0.3355], ["Si", 0.8333, 0.6667, 0.3355], ["Si", 0.8333, 0.1667, 0.3355], ["C", 0.1667, 0.6667, 0.3233], ["C", 0.3333, 0.0, 0.3233], ["C", 0.1667, 0.1667, 0.3233], ["C", 0.3333, 0.5, 0.3233], ["C", 0.5, 0.8333, 0.3233], ["C", 0.5, 0.3333, 0.3233], ["C", 0.6667, 0.6667, 0.3233], ["C", 0.8333, 0.0, 0.3233], ["C", 0.6667, 0.1667, 0.3233], ["C", 0.8333, 0.5, 0.3233], ["C", 0.0, 0.8333, 0.3233], ["C", 0.0, 0.3333, 0.3233], ["H", 0.1667, 0.6667, 0.3026], ["H", 0.3333, 0.0, 0.3026], ["H", 0.1667, 0.1667, 0.3026], ["H", 0.3333, 0.5, 0.3026], ["H", 0.5, 0.8333, 0.3026], ["H", 0.5, 0.3333, 0.3026], ["H", 0.6667, 0.6667, 0.3026], ["H", 0.8333, 0.0, 0.3026], ["H", 0.6667, 0.1667, 0.3026], ["H", 0.8333, 0.5, 0.3026], ["H", 0.0, 0.8333, 0.3026], ["H", 0.0, 0.3333, 0.3026], ["Si", 0.9998, 0.5037, 0.9998], ["Si", 0.164, 0.8377, 0.0018], ["Si", 0.0062, 0.0011, 0.9989], ["Si", 0.1662, 0.3348, 0.9982], ["Si", 0.3367, 0.6761, 0.9994], ["Si", 0.3299, 0.163, 0.0013], ["Si", 0.4996, 0.4991, 0.9983], ["Si", 0.6679, 0.8342, 0.9985], ["Si", 0.4957, 0.9963, 0.0023], ["Si", 0.6653, 0.3287, 0.0003], ["Si", 0.8308, 0.6674, 0.0008], ["Si", 0.8278, 0.1676, 0.0], ["C", 0.1669, 0.6696, 0.0117], ["C", 0.3321, 0.9999, 0.0141], ["C", 0.1661, 0.1695, 0.0123], ["C", 0.3326, 0.5039, 0.0104], ["C", 0.5023, 0.8338, 0.013], ["C", 0.4994, 0.332, 0.0114], ["C", 0.664, 0.6662, 0.012], ["C", 0.8372, 0.0032, 0.0102], ["C", 0.6633, 0.1641, 0.0132], ["C", 0.8311, 0.4986, 0.0119], ["C", 0.9967, 0.8337, 0.0131], ["C", 0.9982, 0.3347, 0.0109], ["Si", 0.1669, 0.667, 0.0486], ["Si", 0.3331, 0.0001, 0.0497], ["Si", 0.1661, 0.1673, 0.0486], ["Si", 0.3334, 0.501, 0.0478], ["Si", 0.5005, 0.8327, 0.049], ["Si", 0.5, 0.3333, 0.0484], ["Si", 0.6658, 0.6666, 0.0484], ["Si", 0.8344, 0.0005, 0.0479], ["Si", 0.666, 0.1662, 0.0493], ["Si", 0.8329, 0.4997, 0.0487], ["Si", 0.9992, 0.8338, 0.0491], ["Si", 1.0, 0.3334, 0.0482], ["C", 0.1667, 0.5, 0.0608], ["C", 0.3333, 0.8333, 0.0608], ["C", 0.1667, 1.0, 0.0608], ["C", 0.3333, 0.3333, 0.0608], ["C", 0.5, 0.6667, 0.0608], ["C", 0.5, 0.1667, 0.0608], ["C", 0.6667, 0.5, 0.0608], ["C", 0.8333, 0.8333, 0.0608], ["C", 0.6667, 1.0, 0.0608], ["C", 0.8333, 0.3333, 0.0608], ["C", 0.0, 0.6667, 0.0608], ["C", 0.0, 0.1667, 0.0608], ["Si", 0.1667, 0.5, 0.0975], ["Si", 0.3333, 0.8333, 0.0975], ["Si", 0.1667, 1.0, 0.0975], ["Si", 0.3333, 0.3333, 0.0975], ["Si", 0.5, 0.6667, 0.0975], ["Si", 0.5, 0.1667, 0.0975], ["Si", 0.6667, 0.5, 0.0975], ["Si", 0.8333, 0.8333, 0.0975], ["Si", 0.6667, 1.0, 0.0975], ["Si", 0.8333, 0.3333, 0.0975], ["Si", 0.0, 0.6667, 0.0975], ["Si", 0.0, 0.1667, 0.0975], ["C", 0.1667, 0.6667, 0.1097], ["C", 0.3333, 0.0, 0.1097], ["C", 0.1667, 0.1667, 0.1097], ["C", 0.3333, 0.5, 0.1097], ["C", 0.5, 0.8333, 0.1097], ["C", 0.5, 0.3333, 0.1097], ["C", 0.6667, 0.6667, 0.1097], ["C", 0.8333, 0.0, 0.1097], ["C", 0.6667, 0.1667, 0.1097], ["C", 0.8333, 0.5, 0.1097], ["C", 0.0, 0.8333, 0.1097], ["C", 0.0, 0.3333, 0.1097], ["Si", 0.1667, 0.6667, 0.1462], ["Si", 0.3333, 0.0, 0.1462], ["Si", 0.1667, 0.1667, 0.1462], ["Si", 0.3333, 0.5, 0.1462], ["Si", 0.5, 0.8333, 0.1462], ["Si", 0.5, 0.3333, 0.1462], ["Si", 0.6667, 0.6667, 0.1462], ["Si", 0.8333, 0.0, 0.1462], ["Si", 0.6667, 0.1667, 0.1462], ["Si", 0.8333, 0.5, 0.1462], ["Si", 0.0, 0.8333, 0.1462], ["Si", 0.0, 0.3333, 0.1462], ["C", 1.0, 0.5, 0.1583], ["C", 0.1667, 0.8333, 0.1583], ["C", 0.0, 0.0, 0.1583], ["C", 0.1667, 0.3333, 0.1583], ["C", 0.3333, 0.6667, 0.1583], ["C", 0.3333, 0.1667, 0.1583], ["C", 0.5, 0.5, 0.1583], ["C", 0.6667, 0.8333, 0.1583], ["C", 0.5, 1.0, 0.1583], ["C", 0.6667, 0.3333, 0.1583], ["C", 0.8333, 0.6667, 0.1583], ["C", 0.8333, 0.1667, 0.1583], ["Si", 1.0, 0.5, 0.1949], ["Si", 0.1667, 0.8333, 0.1949], ["Si", 0.0, 0.0, 0.1949], ["Si", 0.1667, 0.3333, 0.1949], ["Si", 0.3333, 0.6667, 0.1949], ["Si", 0.3333, 0.1667, 0.1949], ["Si", 0.5, 0.5, 0.1949], ["Si", 0.6667, 0.8333, 0.1949], ["Si", 0.5, 1.0, 0.1949], ["Si", 0.6667, 0.3333, 0.1949], ["Si", 0.8333, 0.6667, 0.1949], ["Si", 0.8333, 0.1667, 0.1949], ["C", 0.1667, 0.6667, 0.2072], ["C", 0.3333, 0.0, 0.2072], ["C", 0.1667, 0.1667, 0.2072], ["C", 0.3333, 0.5, 0.2072], ["C", 0.5, 0.8333, 0.2072], ["C", 0.5, 0.3333, 0.2072], ["C", 0.6667, 0.6667, 0.2072], ["C", 0.8333, 0.0, 0.2072], ["C", 0.6667, 0.1667, 0.2072], ["C", 0.8333, 0.5, 0.2072], ["C", 0.0, 0.8333, 0.2072], ["C", 0.0, 0.3333, 0.2072], ["H", 0.1667, 0.6667, 0.2279], ["H", 0.3333, 0.0, 0.2279], ["H", 0.1667, 0.1667, 0.2279], ["H", 0.3333, 0.5, 0.2279], ["H", 0.5, 0.8333, 0.2279], ["H", 0.5, 0.3333, 0.2279], ["H", 0.6667, 0.6667, 0.2279], ["H", 0.8333, 0.0, 0.2279], ["H", 0.6667, 0.1667, 0.2279], ["H", 0.8333, 0.5, 0.2279], ["H", 0.0, 0.8333, 0.2279], ["H", 0.0, 0.3333, 0.2279], ["Ca", 0.5162, 0.6617, 0.9395], ["O", 0.349, 0.8038, 0.6007], ["O", 0.9987, 0.5502, 0.7521], ["O", 0.2076, 0.9997, 0.9326], ["O", 0.3492, 0.7174, 0.9672], ["O", 0.3392, 0.988, 0.7162], ["Ca", 0.6701, 0.3804, 0.6811], ["B", 0.1924, 0.0783, 0.6664], ["O", 0.6841, 0.1855, 0.9303], ["B", 0.3588, 0.7773, 0.7692], ["B", 0.0622, 0.9024, 0.5748], ["O", 0.4272, 0.486, 0.7846], ["Ca", 0.8323, 0.0048, 0.937], ["Ca", 0.0944, 0.7025, 0.6036], ["O", 0.0884, 0.5086, 0.8809], ["O", 0.6816, 0.1708, 0.8262], ["O", 0.4288, 0.7423, 0.8799], ["B", 0.3991, 0.7788, 0.8147], ["B", 0.9807, 0.5923, 0.7739], ["O", 0.7974, 0.1694, 0.9682], ["B", 0.5415, 0.4666, 0.7986], ["O", 0.4102, 0.8481, 0.8375], ["B", 0.8123, 0.6348, 0.9443], ["B", 0.145, 0.3188, 0.9398], ["B", 0.7682, 0.1861, 0.6415], ["Ca", 0.4078, 0.6407, 0.6198], ["O", 0.7259, 0.6537, 0.9281], ["Ca", 0.1054, 0.704, 0.7198], ["O", 0.3891, 0.4086, 0.6191], ["O", 0.4772, 0.2466, 0.7063], ["O", 0.0107, 0.9811, 0.5612], ["B", 0.7361, 0.6736, 0.6495], ["O", 0.3863, 0.8485, 0.793], ["O", 0.1686, 0.3357, 0.967], ["O", 0.897, 0.5784, 0.9336], ["B", 0.3999, 0.5951, 0.7884], ["O", 0.9765, 0.5028, 0.5611], ["B", 0.3847, 0.8546, 0.9573], ["O", 0.4662, 0.9546, 0.563], ["O", 0.535, 0.3429, 0.7904], ["O", 0.4036, 0.6545, 0.8126], ["O", 0.0188, 0.8573, 0.7267], ["O", 0.6597, 0.8075, 0.5609], ["O", 0.477, 0.9798, 0.9705], ["O", 0.5276, 0.5413, 0.5625], ["O", 0.2949, 0.0718, 0.6779], ["O", 0.0138, 0.9333, 0.8195], ["Ca", 0.6078, 0.4588, 0.6035], ["B", 0.781, 0.1998, 0.8423], ["B", 0.5525, 0.862, 0.8927], ["O", 0.3627, 0.6519, 0.7674], ["Ca", 0.7787, 0.5638, 0.8922], ["O", 0.8528, 0.5017, 0.5988], ["B", 0.5882, 0.216, 0.9165], ["O", 0.3287, 0.8328, 0.7479], ["B", 0.9866, 0.6121, 0.6664], ["O", 0.622, 0.6814, 0.6003], ["O", 0.6288, 0.5673, 0.8148], ["O", 0.9137, 0.5566, 0.8548], ["O", 0.0042, 0.5127, 0.9683], ["O", 0.1754, 0.2127, 0.6001], ["O", 0.5792, 0.9686, 0.8734], ["O", 0.0409, 0.8809, 0.6], ["O", 0.1108, 0.5696, 0.9271], ["B", 0.1065, 0.6, 0.9019], ["O", 0.4404, 0.1099, 0.9157], ["O", 0.2522, 0.0921, 0.7973], ["B", 0.8757, 0.8942, 0.8805], ["O", 0.1669, 0.8636, 0.9708], ["O", 0.8397, 0.636, 0.561], ["O", 0.8455, 0.1657, 0.5633], ["O", 0.1421, 0.846, 0.5621], ["B", 0.4657, 0.8492, 0.8613], ["Ca", 0.9632, 0.3304, 0.5924], ["B", 0.2153, 0.2334, 0.5745], ["O", 0.2638, 0.3795, 0.9237], ["Ca", 0.4131, 0.3052, 0.9372], ["O", 0.0095, 0.2377, 0.9304], ["O", 0.8826, 0.2289, 0.8579], ["O", 0.6693, 0.8382, 0.9676], ["Ca", 0.3663, 0.2575, 0.7592], ["O", 0.6179, 0.8639, 0.914], ["O", 0.0593, 0.6722, 0.6467], ["B", 0.8411, 0.5041, 0.5719], ["O", 0.4444, 0.0894, 0.7579], ["O", 0.3426, 0.691, 0.5616], ["O", 0.7011, 0.3727, 0.5626], ["O", 0.9128, 0.5566, 0.6868], ["O", 0.6683, 0.3044, 0.9683], ["O", 0.1548, 0.1231, 0.7373], ["B", 0.1307, 0.0116, 0.808], ["O", 0.4303, 0.707, 0.661], ["B", 0.6068, 0.6807, 0.5749], ["B", 0.0827, 0.9899, 0.7321], ["Ca", 0.9356, 0.9905, 0.6206], ["O", 0.7987, 0.8084, 0.649], ["O", 0.6752, 0.5358, 0.6499], ["O", 0.9319, 0.0122, 0.8928], ["Ca", 0.0476, 0.2692, 0.8882], ["O", 0.3416, 0.8692, 0.9331], ["O", 0.2338, 0.6491, 0.6935], ["O", 0.9704, 0.6399, 0.7954], ["B", 0.3792, 0.9808, 0.7418], ["O", 0.1779, 0.4306, 0.6148], ["O", 0.8199, 0.7726, 0.8695], ["Ca", 0.8536, 0.6897, 0.8261], ["O", 0.7021, 0.2273, 0.6562], ["O", 0.094, 0.0827, 0.6546], ["O", 0.8401, 0.1529, 0.6262], ["B", 0.1728, 0.9933, 0.9597], ["O", 0.8347, 0.6715, 0.9697], ["O", 0.0379, 0.9985, 0.9671], ["O", 0.1702, 0.317, 0.561], ["O", 0.3052, 0.189, 0.5631], ["O", 0.4977, 0.4879, 0.9673], ["O", 0.0729, 0.697, 0.8902], ["B", 0.0217, 0.5879, 0.8699], ["B", 0.0045, 0.558, 0.9439], ["B", 0.3781, 0.1117, 0.7019], ["O", 0.3048, 0.1338, 0.9701], ["B", 0.7162, 0.2204, 0.9557], ["O", 0.6191, 0.3452, 0.9081], ["B", 0.2493, 0.3554, 0.613], ["B", 0.3322, 0.6785, 0.6773], ["Ca", 0.4906, 0.1236, 0.8014], ["B", 0.3876, 0.8215, 0.576], ["B", 0.3288, 0.9895, 0.9271]]}, "structure_after_r2scan": {"lattice_angstrom": [[9.228, 5.328, 0.0], [-9.228, 5.328, 0.0], [0.0, 0.0, 51.664]], "sites_fractional": [["Si", 0.9983, 0.5004, 0.5292], ["Si", 0.1628, 0.8354, 0.5298], ["Si", 0.9993, 0.9953, 0.5297], ["Si", 0.1665, 0.3313, 0.529], ["Si", 0.3351, 0.6711, 0.5298], ["Si", 0.3304, 0.1716, 0.5308], ["Si", 0.5057, 0.5075, 0.5306], ["Si", 0.6671, 0.8301, 0.5295], ["Si", 0.4966, 0.9935, 0.5316], ["Si", 0.6722, 0.3373, 0.5314], ["Si", 0.8345, 0.6602, 0.5297], ["Si", 0.8344, 0.1647, 0.5329], ["C", 0.1669, 0.6692, 0.5186], ["C", 0.3332, 0.0032, 0.5196], ["C", 0.1644, 0.1646, 0.5173], ["C", 0.3346, 0.5018, 0.519], ["C", 0.5019, 0.8335, 0.5175], ["C", 0.5015, 0.3359, 0.52], ["C", 0.6705, 0.6665, 0.5174], ["C", 0.8337, 0.9988, 0.519], ["C", 0.6647, 0.1645, 0.5205], ["C", 0.8334, 0.4972, 0.5164], ["C", 0.9972, 0.8301, 0.5173], ["C", 0.0007, 0.3336, 0.5187], ["Si", 0.1665, 0.6672, 0.4818], ["Si", 0.3335, 0.0011, 0.4822], ["Si", 0.1659, 0.1658, 0.4813], ["Si", 0.3338, 0.5007, 0.4819], ["Si", 0.5006, 0.8337, 0.4815], ["Si", 0.5006, 0.3338, 0.4824], ["Si", 0.6677, 0.6665, 0.4814], ["Si", 0.8334, 0.9999, 0.4821], ["Si", 0.6662, 0.1661, 0.4828], ["Si", 0.833, 0.4993, 0.481], ["Si", 0.9989, 0.8323, 0.4813], ["Si", 0.9996, 0.333, 0.482], ["C", 0.1667, 0.5, 0.4696], ["C", 0.3333, 0.8333, 0.4696], ["C", 0.1667, 1.0, 0.4696], ["C", 0.3333, 0.3333, 0.4696], ["C", 0.5, 0.6667, 0.4696], ["C", 0.5, 0.1667, 0.4696], ["C", 0.6667, 0.5, 0.4696], ["C", 0.8333, 0.8333, 0.4696], ["C", 0.6667, 1.0, 0.4696], ["C", 0.8333, 0.3333, 0.4696], ["C", 0.0, 0.6667, 0.4696], ["C", 0.0, 0.1667, 0.4696], ["Si", 0.1667, 0.5, 0.433], ["Si", 0.3333, 0.8333, 0.433], ["Si", 0.1667, 1.0, 0.433], ["Si", 0.3333, 0.3333, 0.433], ["Si", 0.5, 0.6667, 0.433], ["Si", 0.5, 0.1667, 0.433], ["Si", 0.6667, 0.5, 0.433], ["Si", 0.8333, 0.8333, 0.433], ["Si", 0.6667, 1.0, 0.433], ["Si", 0.8333, 0.3333, 0.433], ["Si", 0.0, 0.6667, 0.433], ["Si", 0.0, 0.1667, 0.433], ["C", 0.1667, 0.6667, 0.4208], ["C", 0.3333, 0.0, 0.4208], ["C", 0.1667, 0.1667, 0.4208], ["C", 0.3333, 0.5, 0.4208], ["C", 0.5, 0.8333, 0.4208], ["C", 0.5, 0.3333, 0.4208], ["C", 0.6667, 0.6667, 0.4208], ["C", 0.8333, 0.0, 0.4208], ["C", 0.6667, 0.1667, 0.4208], ["C", 0.8333, 0.5, 0.4208], ["C", 0.0, 0.8333, 0.4208], ["C", 0.0, 0.3333, 0.4208], ["Si", 0.1667, 0.6667, 0.3842], ["Si", 0.3333, 0.0, 0.3842], ["Si", 0.1667, 0.1667, 0.3842], ["Si", 0.3333, 0.5, 0.3842], ["Si", 0.5, 0.8333, 0.3842], ["Si", 0.5, 0.3333, 0.3842], ["Si", 0.6667, 0.6667, 0.3842], ["Si", 0.8333, 0.0, 0.3842], ["Si", 0.6667, 0.1667, 0.3842], ["Si", 0.8333, 0.5, 0.3842], ["Si", 0.0, 0.8333, 0.3842], ["Si", 0.0, 0.3333, 0.3842], ["C", 1.0, 0.5, 0.3722], ["C", 0.1667, 0.8333, 0.3722], ["C", 0.0, 0.0, 0.3722], ["C", 0.1667, 0.3333, 0.3722], ["C", 0.3333, 0.6667, 0.3722], ["C", 0.3333, 0.1667, 0.3722], ["C", 0.5, 0.5, 0.3722], ["C", 0.6667, 0.8333, 0.3722], ["C", 0.5, 1.0, 0.3722], ["C", 0.6667, 0.3333, 0.3722], ["C", 0.8333, 0.6667, 0.3722], ["C", 0.8333, 0.1667, 0.3722], ["Si", 1.0, 0.5, 0.3355], ["Si", 0.1667, 0.8333, 0.3355], ["Si", 0.0, 0.0, 0.3355], ["Si", 0.1667, 0.3333, 0.3355], ["Si", 0.3333, 0.6667, 0.3355], ["Si", 0.3333, 0.1667, 0.3355], ["Si", 0.5, 0.5, 0.3355], ["Si", 0.6667, 0.8333, 0.3355], ["Si", 0.5, 1.0, 0.3355], ["Si", 0.6667, 0.3333, 0.3355], ["Si", 0.8333, 0.6667, 0.3355], ["Si", 0.8333, 0.1667, 0.3355], ["C", 0.1667, 0.6667, 0.3233], ["C", 0.3333, 0.0, 0.3233], ["C", 0.1667, 0.1667, 0.3233], ["C", 0.3333, 0.5, 0.3233], ["C", 0.5, 0.8333, 0.3233], ["C", 0.5, 0.3333, 0.3233], ["C", 0.6667, 0.6667, 0.3233], ["C", 0.8333, 0.0, 0.3233], ["C", 0.6667, 0.1667, 0.3233], ["C", 0.8333, 0.5, 0.3233], ["C", 0.0, 0.8333, 0.3233], ["C", 0.0, 0.3333, 0.3233], ["H", 0.1667, 0.6667, 0.3026], ["H", 0.3333, 0.0, 0.3026], ["H", 0.1667, 0.1667, 0.3026], ["H", 0.3333, 0.5, 0.3026], ["H", 0.5, 0.8333, 0.3026], ["H", 0.5, 0.3333, 0.3026], ["H", 0.6667, 0.6667, 0.3026], ["H", 0.8333, 0.0, 0.3026], ["H", 0.6667, 0.1667, 0.3026], ["H", 0.8333, 0.5, 0.3026], ["H", 0.0, 0.8333, 0.3026], ["H", 0.0, 0.3333, 0.3026], ["Si", 0.0002, 0.502, 0.0003], ["Si", 0.1642, 0.836, 0.0019], ["Si", 0.0063, 0.9996, 0.999], ["Si", 0.1667, 0.3335, 0.9983], ["Si", 0.3368, 0.6743, 0.9997], ["Si", 0.3296, 0.1615, 0.0013], ["Si", 0.5002, 0.4984, 0.9985], ["Si", 0.6684, 0.8333, 0.9987], ["Si", 0.4953, 0.995, 0.0023], ["Si", 0.6655, 0.3276, 0.0003], ["Si", 0.8314, 0.6658, 0.0006], ["Si", 0.8287, 0.167, 0.0003], ["C", 0.1671, 0.6683, 0.0118], ["C", 0.3323, 0.9989, 0.0141], ["C", 0.1664, 0.1685, 0.0122], ["C", 0.3329, 0.5025, 0.0104], ["C", 0.5027, 0.833, 0.0129], ["C", 0.4994, 0.3307, 0.0112], ["C", 0.6651, 0.6654, 0.0119], ["C", 0.8373, 0.0023, 0.0102], ["C", 0.6632, 0.163, 0.0131], ["C", 0.8314, 0.4975, 0.0118], ["C", 0.9966, 0.8319, 0.013], ["C", 0.9991, 0.3335, 0.011], ["Si", 0.167, 0.6669, 0.0487], ["Si", 0.3332, 0.9999, 0.0496], ["Si", 0.1661, 0.167, 0.0486], ["Si", 0.3334, 0.5009, 0.0479], ["Si", 0.5006, 0.8326, 0.049], ["Si", 0.5, 0.3329, 0.0484], ["Si", 0.6659, 0.6665, 0.0483], ["Si", 0.8346, 0.0003, 0.048], ["Si", 0.6658, 0.1658, 0.0492], ["Si", 0.8326, 0.4993, 0.0486], ["Si", 0.999, 0.8334, 0.049], ["Si", 0.0, 0.3331, 0.0483], ["C", 0.1667, 0.5, 0.0608], ["C", 0.3333, 0.8333, 0.0608], ["C", 0.1667, 1.0, 0.0608], ["C", 0.3333, 0.3333, 0.0608], ["C", 0.5, 0.6667, 0.0608], ["C", 0.5, 0.1667, 0.0608], ["C", 0.6667, 0.5, 0.0608], ["C", 0.8333, 0.8333, 0.0608], ["C", 0.6667, 1.0, 0.0608], ["C", 0.8333, 0.3333, 0.0608], ["C", 0.0, 0.6667, 0.0608], ["C", 0.0, 0.1667, 0.0608], ["Si", 0.1667, 0.5, 0.0975], ["Si", 0.3333, 0.8333, 0.0975], ["Si", 0.1667, 1.0, 0.0975], ["Si", 0.3333, 0.3333, 0.0975], ["Si", 0.5, 0.6667, 0.0975], ["Si", 0.5, 0.1667, 0.0975], ["Si", 0.6667, 0.5, 0.0975], ["Si", 0.8333, 0.8333, 0.0975], ["Si", 0.6667, 1.0, 0.0975], ["Si", 0.8333, 0.3333, 0.0975], ["Si", 0.0, 0.6667, 0.0975], ["Si", 0.0, 0.1667, 0.0975], ["C", 0.1667, 0.6667, 0.1097], ["C", 0.3333, 0.0, 0.1097], ["C", 0.1667, 0.1667, 0.1097], ["C", 0.3333, 0.5, 0.1097], ["C", 0.5, 0.8333, 0.1097], ["C", 0.5, 0.3333, 0.1097], ["C", 0.6667, 0.6667, 0.1097], ["C", 0.8333, 0.0, 0.1097], ["C", 0.6667, 0.1667, 0.1097], ["C", 0.8333, 0.5, 0.1097], ["C", 0.0, 0.8333, 0.1097], ["C", 0.0, 0.3333, 0.1097], ["Si", 0.1667, 0.6667, 0.1462], ["Si", 0.3333, 0.0, 0.1462], ["Si", 0.1667, 0.1667, 0.1462], ["Si", 0.3333, 0.5, 0.1462], ["Si", 0.5, 0.8333, 0.1462], ["Si", 0.5, 0.3333, 0.1462], ["Si", 0.6667, 0.6667, 0.1462], ["Si", 0.8333, 0.0, 0.1462], ["Si", 0.6667, 0.1667, 0.1462], ["Si", 0.8333, 0.5, 0.1462], ["Si", 0.0, 0.8333, 0.1462], ["Si", 0.0, 0.3333, 0.1462], ["C", 1.0, 0.5, 0.1583], ["C", 0.1667, 0.8333, 0.1583], ["C", 0.0, 0.0, 0.1583], ["C", 0.1667, 0.3333, 0.1583], ["C", 0.3333, 0.6667, 0.1583], ["C", 0.3333, 0.1667, 0.1583], ["C", 0.5, 0.5, 0.1583], ["C", 0.6667, 0.8333, 0.1583], ["C", 0.5, 1.0, 0.1583], ["C", 0.6667, 0.3333, 0.1583], ["C", 0.8333, 0.6667, 0.1583], ["C", 0.8333, 0.1667, 0.1583], ["Si", 1.0, 0.5, 0.1949], ["Si", 0.1667, 0.8333, 0.1949], ["Si", 0.0, 0.0, 0.1949], ["Si", 0.1667, 0.3333, 0.1949], ["Si", 0.3333, 0.6667, 0.1949], ["Si", 0.3333, 0.1667, 0.1949], ["Si", 0.5, 0.5, 0.1949], ["Si", 0.6667, 0.8333, 0.1949], ["Si", 0.5, 1.0, 0.1949], ["Si", 0.6667, 0.3333, 0.1949], ["Si", 0.8333, 0.6667, 0.1949], ["Si", 0.8333, 0.1667, 0.1949], ["C", 0.1667, 0.6667, 0.2072], ["C", 0.3333, 0.0, 0.2072], ["C", 0.1667, 0.1667, 0.2072], ["C", 0.3333, 0.5, 0.2072], ["C", 0.5, 0.8333, 0.2072], ["C", 0.5, 0.3333, 0.2072], ["C", 0.6667, 0.6667, 0.2072], ["C", 0.8333, 0.0, 0.2072], ["C", 0.6667, 0.1667, 0.2072], ["C", 0.8333, 0.5, 0.2072], ["C", 0.0, 0.8333, 0.2072], ["C", 0.0, 0.3333, 0.2072], ["H", 0.1667, 0.6667, 0.2279], ["H", 0.3333, 0.0, 0.2279], ["H", 0.1667, 0.1667, 0.2279], ["H", 0.3333, 0.5, 0.2279], ["H", 0.5, 0.8333, 0.2279], ["H", 0.5, 0.3333, 0.2279], ["H", 0.6667, 0.6667, 0.2279], ["H", 0.8333, 0.0, 0.2279], ["H", 0.6667, 0.1667, 0.2279], ["H", 0.8333, 0.5, 0.2279], ["H", 0.0, 0.8333, 0.2279], ["H", 0.0, 0.3333, 0.2279], ["Ca", 0.5243, 0.6631, 0.9399], ["O", 0.3579, 0.8048, 0.6007], ["O", 0.0969, 0.6527, 0.7554], ["O", 0.2073, 0.9945, 0.9324], ["O", 0.35, 0.7144, 0.9674], ["O", 0.4135, 0.0688, 0.7143], ["Ca", 0.7445, 0.4448, 0.6793], ["B", 0.2713, 0.1403, 0.6656], ["O", 0.6818, 0.1768, 0.9307], ["B", 0.4504, 0.8522, 0.7647], ["B", 0.067, 0.9016, 0.5747], ["O", 0.5399, 0.5725, 0.7772], ["Ca", 0.8406, 0.0059, 0.9382], ["Ca", 0.1035, 0.7007, 0.6013], ["O", 0.0951, 0.4876, 0.8826], ["O", 0.7636, 0.1915, 0.8199], ["O", 0.4742, 0.7676, 0.8742], ["B", 0.4885, 0.844, 0.8102], ["B", 0.0868, 0.6734, 0.7792], ["O", 0.7999, 0.169, 0.9683], ["B", 0.6338, 0.5369, 0.7944], ["O", 0.4913, 0.9025, 0.8335], ["B", 0.8148, 0.628, 0.9443], ["B", 0.1504, 0.3148, 0.94], ["B", 0.8288, 0.2235, 0.6452], ["Ca", 0.4125, 0.6423, 0.621], ["O", 0.7253, 0.6403, 0.9277], ["Ca", 0.1709, 0.7842, 0.72], ["O", 0.397, 0.4083, 0.6204], ["O", 0.5647, 0.329, 0.7087], ["O", 0.0155, 0.9814, 0.5615], ["B", 0.7654, 0.7015, 0.6461], ["O", 0.4726, 0.9157, 0.7889], ["O", 0.1707, 0.334, 0.967], ["O", 0.9039, 0.5758, 0.9336], ["B", 0.5053, 0.6757, 0.7819], ["O", 0.9792, 0.5042, 0.561], ["B", 0.3845, 0.8509, 0.9575], ["O", 0.4696, 0.9555, 0.5629], ["O", 0.6085, 0.4026, 0.7884], ["O", 0.5037, 0.726, 0.8065], ["O", 0.1053, 0.9516, 0.7297], ["O", 0.6573, 0.8061, 0.5609], ["O", 0.4762, 0.9773, 0.9704], ["O", 0.5271, 0.54, 0.5625], ["O", 0.3942, 0.184, 0.6768], ["O", 0.0995, 0.9599, 0.8353], ["Ca", 0.6139, 0.4622, 0.6021], ["B", 0.859, 0.2069, 0.836], ["B", 0.5848, 0.8757, 0.891], ["O", 0.4662, 0.7339, 0.7613], ["Ca", 0.7854, 0.5516, 0.8926], ["O", 0.8572, 0.5028, 0.5987], ["B", 0.5877, 0.2064, 0.9163], ["O", 0.4138, 0.9079, 0.7441], ["B", 0.0559, 0.648, 0.6662], ["O", 0.6188, 0.6789, 0.6003], ["O", 0.726, 0.6366, 0.8101], ["O", 0.9209, 0.5309, 0.8553], ["O", 0.005, 0.5081, 0.9687], ["O", 0.1865, 0.2161, 0.6], ["O", 0.6284, 0.997, 0.8738], ["O", 0.0501, 0.8809, 0.6001], ["O", 0.1154, 0.5602, 0.9281], ["B", 0.1123, 0.584, 0.9028], ["O", 0.4396, 0.1024, 0.9153], ["O", 0.3465, 0.1119, 0.8157], ["B", 0.8999, 0.8868, 0.8827], ["O", 0.1679, 0.8612, 0.9708], ["O", 0.8411, 0.6365, 0.5612], ["O", 0.8456, 0.1656, 0.5634], ["O", 0.1446, 0.8441, 0.5618], ["B", 0.5264, 0.8877, 0.8581], ["Ca", 0.9718, 0.3329, 0.591], ["B", 0.2206, 0.2348, 0.574], ["O", 0.2701, 0.3705, 0.9239], ["Ca", 0.4258, 0.3052, 0.9387], ["O", 0.016, 0.2355, 0.9299], ["O", 0.956, 0.2207, 0.8515], ["O", 0.6714, 0.8372, 0.9676], ["Ca", 0.4917, 0.3595, 0.7509], ["O", 0.6317, 0.8623, 0.9134], ["O", 0.1154, 0.6655, 0.6447], ["B", 0.8437, 0.5044, 0.5718], ["O", 0.5151, 0.1585, 0.7568], ["O", 0.341, 0.6916, 0.5614], ["O", 0.7031, 0.3738, 0.5627], ["O", 0.9843, 0.6272, 0.6871], ["O", 0.6671, 0.3011, 0.968], ["O", 0.2581, 0.219, 0.738], ["B", 0.223, 0.0348, 0.8254], ["O", 0.4621, 0.6987, 0.6633], ["B", 0.6046, 0.6795, 0.5748], ["B", 0.1776, 0.0853, 0.7342], ["Ca", 0.9836, 0.0193, 0.6215], ["O", 0.8287, 0.8361, 0.6471], ["O", 0.7087, 0.564, 0.6469], ["O", 0.9497, 0.0024, 0.8954], ["Ca", 0.0803, 0.2566, 0.8887], ["O", 0.3414, 0.8635, 0.9331], ["O", 0.2923, 0.7206, 0.694], ["O", 0.0815, 0.6975, 0.8027], ["B", 0.4553, 0.0546, 0.7397], ["O", 0.1887, 0.4344, 0.6139], ["O", 0.8465, 0.7669, 0.871], ["Ca", 0.9283, 0.7197, 0.8305], ["O", 0.7783, 0.2764, 0.661], ["O", 0.1538, 0.0972, 0.6549], ["O", 0.8815, 0.1758, 0.6287], ["B", 0.1733, 0.9904, 0.9598], ["O", 0.8365, 0.6677, 0.9694], ["O", 0.0381, 0.9963, 0.9671], ["O", 0.1706, 0.3152, 0.5611], ["O", 0.3096, 0.1906, 0.5627], ["O", 0.4996, 0.4886, 0.9675], ["O", 0.0803, 0.6787, 0.8899], ["B", 0.0283, 0.5636, 0.8708], ["B", 0.009, 0.5531, 0.9445], ["B", 0.4614, 0.1983, 0.7016], ["O", 0.3051, 0.1314, 0.9699], ["B", 0.7156, 0.2162, 0.9559], ["O", 0.6219, 0.3361, 0.9075], ["B", 0.2603, 0.3597, 0.613], ["B", 0.3786, 0.7105, 0.6788], ["Ca", 0.57, 0.1849, 0.8009], ["B", 0.3933, 0.8228, 0.5757], ["B", 0.3277, 0.9832, 0.927]]}, "definitions": "The barrier for holes is the channel's valence edge less the insulator's, and that for electrons is the insulator's conduction edge less the channel's. By our own rule, the glass's valence edge passes over one filled level for every 20 anions, which in oxides usually puts it 0.2 to 0.7 eV under the highest, and with nitrogen can put it further. Its conduction edge passes over up to as many empty levels that are spread over fewer than ten atoms.", "run_times": ["r²SCAN and HSE06 on the channel's crystal (8 atoms): 8 s on 16 vCPUs (Intel Xeon).", "melt, quench and vibrations of the glass with PET-MAD, 6 runs (127 atoms): 3,410 to 4,682 s each on 4 vCPUs (AMD EPYC).", "r²SCAN relaxation of the glass in the DFT code, 6 runs (127 atoms): 253 to 1,077 s each on 16 vCPUs (AMD EPYC, Intel Xeon).", "levels of the glass in the DFT code, once with HSE06 and twice with dielectric-dependent PBE0, 6 runs (127 atoms): 277 to 637 s each on 16 vCPUs (AMD EPYC, Intel Xeon).", "melt and quench of the insulator on the channel with PET-MAD, 10 runs (295 atoms): 788 to 1,996 s each on 16 vCPUs (AMD EPYC, Intel Xeon).", "r²SCAN relaxation of the stack in the DFT code, 10 runs (391 atoms): 202 to 588 s each on 16 vCPUs (AMD EPYC, Intel Xeon)."]}